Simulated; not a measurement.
{"material": "amorphous Lu₀.₇Al₀.₃O₁.₅ on 4H-SiC", "family": "amorphous insulators on GaN and silicon carbide", "design": {"channel": "4H-SiC", "host": "Lu", "guest": "Al", "share": 0.3, "nitrogen": 0}, "what": "one periodic stack of amorphous Lu₀.₇Al₀.₃O₁.₅ and 4H-SiC(0001), with two interfaces", "formula": "Al12Lu28C120H24O72Si120", "method": "Quenched from the melt with the learned potential PET-MAD, and partly relaxed in r²SCAN with the channel's inner planes held. The barriers use this stack's line-up, HSE06 edges for the channel, and dielectric-dependent PBE0 edges for the vibrating glass. The channel is two mirrored halves, whose backs are capped with hydrogen and face each other across a gap.", "check_against_measurements": {"summary": "Barriers for holes were compared with 18 photoemission values from three groups, mostly of simple oxides on GaN. A change of insulator within one group's values was 0.63 eV off, against 1.03 eV for predicting no change, but among the metal oxides alone it was hardly better than predicting no change. Barriers for electrons failed the same check (1.6 eV off, no better than no change), and oxynitrides, the interface's own dipole and the other properties are unchecked.", "properties": {"barrier for holes": {"bar": "missed, with an error in a change of 0.63 eV, where 0.5 was allowed and predicting no change gives 1.03", "least_change_taken_as_resolved": "0.65 eV"}}, "failed": {"barrier for electrons": "an error in a change of 1.63 eV, against a bar of 0.50 and 1.60 for predicting no change"}}, "known_limit": "Against 12 measured cases on GaN and SiC, ten of this method's conduction edges were within about 0.8 eV, as often high as low. MgO's was about 3 eV too low, and that of an oxide of Al and Ti 1.5 eV too high. So a change in the barrier for electrons between insulators was no better than predicting none.", "caveats": ["By our own rule, a cell is partly crystallised if its cations' strongest Bragg peak is over half a perfect crystal's. Glassy ones have 0.15 to 0.4 of it, and some lie between.", "The hybrid's gaps of these glasses can miss those of real films by about 2 eV either way. Silica's is 9.9 eV against a measured 8.9 (Afanas'ev and Stesmans, 2000), and MgO's barriers on GaN are 2.3 eV for holes and 0.1 for electrons, against a measured 1.2 and 2.8 (Supardan and colleagues, 2019)."], "quench_ps": 13.8, "partly_crystallised": false, "strongest_bragg_peak_of_the_cations": 0.296, "barriers_ev": {"electrons": 0.624, "holes": 2.375}, "r2scan_gap_at_one_k_point_ev": 2.915, "largest_force_left_ev_angstrom": 0.048, "structure_from_learned_potential": {"lattice_angstrom": [[9.228, 5.328, 0.0], [-9.228, 5.328, 0.0], [0.0, 0.0, 44.103]], "sites_fractional": [["Si", 0.9916, 0.4993, 0.6219], ["Si", 0.1662, 0.8349, 0.6227], ["Si", 0.0037, 0.0088, 0.6206], ["Si", 0.1665, 0.3386, 0.6213], ["Si", 0.3307, 0.6667, 0.6217], ["Si", 0.3328, 0.1683, 0.6212], ["Si", 0.4934, 0.4949, 0.6178], ["Si", 0.6623, 0.8309, 0.6218], ["Si", 0.5001, 0.9995, 0.6226], ["Si", 0.661, 0.3357, 0.6215], ["Si", 0.8323, 0.6718, 0.6212], ["Si", 0.8318, 0.1669, 0.6227], ["C", 0.1629, 0.6665, 0.6085], ["C", 0.3325, 0.9999, 0.6082], ["C", 0.1693, 0.1726, 0.6066], ["C", 0.3309, 0.5032, 0.606], ["C", 0.4976, 0.8332, 0.6075], ["C", 0.4969, 0.3307, 0.6054], ["C", 0.6636, 0.6661, 0.6071], ["C", 0.8306, 0.9997, 0.6079], ["C", 0.6657, 0.1689, 0.6087], ["C", 0.8285, 0.502, 0.6073], ["C", 0.0013, 0.8377, 0.6078], ["C", 0.9962, 0.3343, 0.6078], ["Si", 0.166, 0.6667, 0.5648], ["Si", 0.333, 0.9997, 0.5648], ["Si", 0.1674, 0.1679, 0.5641], ["Si", 0.3325, 0.5007, 0.5637], ["Si", 0.4995, 0.8333, 0.5645], ["Si", 0.4995, 0.3323, 0.5634], ["Si", 0.6665, 0.667, 0.5641], ["Si", 0.8326, 0.0, 0.5646], ["Si", 0.6666, 0.1671, 0.5649], ["Si", 0.8324, 0.5001, 0.5643], ["Si", 0.0007, 0.8342, 0.5645], ["Si", 0.999, 0.3333, 0.5646], ["C", 0.1667, 0.5, 0.5501], ["C", 0.3333, 0.8333, 0.5501], ["C", 0.1667, 1.0, 0.5501], ["C", 0.3333, 0.3333, 0.5501], ["C", 0.5, 0.6667, 0.5501], ["C", 0.5, 0.1667, 0.5501], ["C", 0.6667, 0.5, 0.5501], ["C", 0.8333, 0.8333, 0.5501], ["C", 0.6667, 1.0, 0.5501], ["C", 0.8333, 0.3333, 0.5501], ["C", 0.0, 0.6667, 0.5501], ["C", 0.0, 0.1667, 0.5501], ["Si", 0.1667, 0.5, 0.5072], ["Si", 0.3333, 0.8333, 0.5072], ["Si", 0.1667, 1.0, 0.5072], ["Si", 0.3333, 0.3333, 0.5072], ["Si", 0.5, 0.6667, 0.5072], ["Si", 0.5, 0.1667, 0.5072], ["Si", 0.6667, 0.5, 0.5072], ["Si", 0.8333, 0.8333, 0.5072], ["Si", 0.6667, 1.0, 0.5072], ["Si", 0.8333, 0.3333, 0.5072], ["Si", 0.0, 0.6667, 0.5072], ["Si", 0.0, 0.1667, 0.5072], ["C", 0.1667, 0.6667, 0.4929], ["C", 0.3333, 0.0, 0.4929], ["C", 0.1667, 0.1667, 0.4929], ["C", 0.3333, 0.5, 0.4929], ["C", 0.5, 0.8333, 0.4929], ["C", 0.5, 0.3333, 0.4929], ["C", 0.6667, 0.6667, 0.4929], ["C", 0.8333, 0.0, 0.4929], ["C", 0.6667, 0.1667, 0.4929], ["C", 0.8333, 0.5, 0.4929], ["C", 0.0, 0.8333, 0.4929], ["C", 0.0, 0.3333, 0.4929], ["Si", 0.1667, 0.6667, 0.4501], ["Si", 0.3333, 0.0, 0.4501], ["Si", 0.1667, 0.1667, 0.4501], ["Si", 0.3333, 0.5, 0.4501], ["Si", 0.5, 0.8333, 0.4501], ["Si", 0.5, 0.3333, 0.4501], ["Si", 0.6667, 0.6667, 0.4501], ["Si", 0.8333, 0.0, 0.4501], ["Si", 0.6667, 0.1667, 0.4501], ["Si", 0.8333, 0.5, 0.4501], ["Si", 0.0, 0.8333, 0.4501], ["Si", 0.0, 0.3333, 0.4501], ["C", 1.0, 0.5, 0.436], ["C", 0.1667, 0.8333, 0.436], ["C", 0.0, 0.0, 0.436], ["C", 0.1667, 0.3333, 0.436], ["C", 0.3333, 0.6667, 0.436], ["C", 0.3333, 0.1667, 0.436], ["C", 0.5, 0.5, 0.436], ["C", 0.6667, 0.8333, 0.436], ["C", 0.5, 1.0, 0.436], ["C", 0.6667, 0.3333, 0.436], ["C", 0.8333, 0.6667, 0.436], ["C", 0.8333, 0.1667, 0.436], ["Si", 1.0, 0.5, 0.393], ["Si", 0.1667, 0.8333, 0.393], ["Si", 0.0, 0.0, 0.393], ["Si", 0.1667, 0.3333, 0.393], ["Si", 0.3333, 0.6667, 0.393], ["Si", 0.3333, 0.1667, 0.393], ["Si", 0.5, 0.5, 0.393], ["Si", 0.6667, 0.8333, 0.393], ["Si", 0.5, 1.0, 0.393], ["Si", 0.6667, 0.3333, 0.393], ["Si", 0.8333, 0.6667, 0.393], ["Si", 0.8333, 0.1667, 0.393], ["C", 0.1667, 0.6667, 0.3787], ["C", 0.3333, 0.0, 0.3787], ["C", 0.1667, 0.1667, 0.3787], ["C", 0.3333, 0.5, 0.3787], ["C", 0.5, 0.8333, 0.3787], ["C", 0.5, 0.3333, 0.3787], ["C", 0.6667, 0.6667, 0.3787], ["C", 0.8333, 0.0, 0.3787], ["C", 0.6667, 0.1667, 0.3787], ["C", 0.8333, 0.5, 0.3787], ["C", 0.0, 0.8333, 0.3787], ["C", 0.0, 0.3333, 0.3787], ["H", 0.1667, 0.6667, 0.3544], ["H", 0.3333, 0.0, 0.3544], ["H", 0.1667, 0.1667, 0.3544], ["H", 0.3333, 0.5, 0.3544], ["H", 0.5, 0.8333, 0.3544], ["H", 0.5, 0.3333, 0.3544], ["H", 0.6667, 0.6667, 0.3544], ["H", 0.8333, 0.0, 0.3544], ["H", 0.6667, 0.1667, 0.3544], ["H", 0.8333, 0.5, 0.3544], ["H", 0.0, 0.8333, 0.3544], ["H", 0.0, 0.3333, 0.3544], ["Si", 0.0001, 0.5038, 0.9998], ["Si", 0.1668, 0.8347, 0.0007], ["Si", 0.9989, 0.0061, 0.0001], ["Si", 0.1618, 0.3281, 0.0005], ["Si", 0.3289, 0.668, 0.0001], ["Si", 0.331, 0.1666, 0.9986], ["Si", 0.4958, 0.5022, 0.0005], ["Si", 0.6644, 0.8332, 0.0009], ["Si", 0.4986, 0.0023, 0.9997], ["Si", 0.6633, 0.3358, 0.9986], ["Si", 0.8287, 0.6684, 0.9997], ["Si", 0.8317, 0.1766, 0.0003], ["C", 0.1643, 0.668, 0.0146], ["C", 0.3322, 0.0011, 0.0141], ["C", 0.166, 0.1663, 0.0149], ["C", 0.3278, 0.4998, 0.0139], ["C", 0.4972, 0.8339, 0.0139], ["C", 0.4977, 0.3348, 0.0132], ["C", 0.6642, 0.6672, 0.015], ["C", 0.8311, 0.0055, 0.0135], ["C", 0.6636, 0.17, 0.0143], ["C", 0.8315, 0.5018, 0.0133], ["C", 0.9981, 0.836, 0.0132], ["C", 0.9996, 0.337, 0.0144], ["Si", 0.1662, 0.6667, 0.0574], ["Si", 0.3333, 0.0004, 0.0569], ["Si", 0.1668, 0.1665, 0.0573], ["Si", 0.3323, 0.4999, 0.057], ["Si", 0.4993, 0.8334, 0.057], ["Si", 0.4998, 0.3333, 0.0566], ["Si", 0.6663, 0.6665, 0.0574], ["Si", 0.833, 0.0014, 0.0569], ["Si", 0.666, 0.1673, 0.0571], ["Si", 0.8328, 0.5001, 0.0567], ["Si", 0.9998, 0.8339, 0.0568], ["Si", 0.9999, 0.334, 0.0572], ["C", 0.1667, 0.5, 0.0712], ["C", 0.3333, 0.8333, 0.0712], ["C", 0.1667, 1.0, 0.0712], ["C", 0.3333, 0.3333, 0.0712], ["C", 0.5, 0.6667, 0.0712], ["C", 0.5, 0.1667, 0.0712], ["C", 0.6667, 0.5, 0.0712], ["C", 0.8333, 0.8333, 0.0712], ["C", 0.6667, 1.0, 0.0712], ["C", 0.8333, 0.3333, 0.0712], ["C", 0.0, 0.6667, 0.0712], ["C", 0.0, 0.1667, 0.0712], ["Si", 0.1667, 0.5, 0.1142], ["Si", 0.3333, 0.8333, 0.1142], ["Si", 0.1667, 1.0, 0.1142], ["Si", 0.3333, 0.3333, 0.1142], ["Si", 0.5, 0.6667, 0.1142], ["Si", 0.5, 0.1667, 0.1142], ["Si", 0.6667, 0.5, 0.1142], ["Si", 0.8333, 0.8333, 0.1142], ["Si", 0.6667, 1.0, 0.1142], ["Si", 0.8333, 0.3333, 0.1142], ["Si", 0.0, 0.6667, 0.1142], ["Si", 0.0, 0.1667, 0.1142], ["C", 0.1667, 0.6667, 0.1285], ["C", 0.3333, 0.0, 0.1285], ["C", 0.1667, 0.1667, 0.1285], ["C", 0.3333, 0.5, 0.1285], ["C", 0.5, 0.8333, 0.1285], ["C", 0.5, 0.3333, 0.1285], ["C", 0.6667, 0.6667, 0.1285], ["C", 0.8333, 0.0, 0.1285], ["C", 0.6667, 0.1667, 0.1285], ["C", 0.8333, 0.5, 0.1285], ["C", 0.0, 0.8333, 0.1285], ["C", 0.0, 0.3333, 0.1285], ["Si", 0.1667, 0.6667, 0.1713], ["Si", 0.3333, 0.0, 0.1713], ["Si", 0.1667, 0.1667, 0.1713], ["Si", 0.3333, 0.5, 0.1713], ["Si", 0.5, 0.8333, 0.1713], ["Si", 0.5, 0.3333, 0.1713], ["Si", 0.6667, 0.6667, 0.1713], ["Si", 0.8333, 0.0, 0.1713], ["Si", 0.6667, 0.1667, 0.1713], ["Si", 0.8333, 0.5, 0.1713], ["Si", 0.0, 0.8333, 0.1713], ["Si", 0.0, 0.3333, 0.1713], ["C", 1.0, 0.5, 0.1854], ["C", 0.1667, 0.8333, 0.1854], ["C", 0.0, 0.0, 0.1854], ["C", 0.1667, 0.3333, 0.1854], ["C", 0.3333, 0.6667, 0.1854], ["C", 0.3333, 0.1667, 0.1854], ["C", 0.5, 0.5, 0.1854], ["C", 0.6667, 0.8333, 0.1854], ["C", 0.5, 1.0, 0.1854], ["C", 0.6667, 0.3333, 0.1854], ["C", 0.8333, 0.6667, 0.1854], ["C", 0.8333, 0.1667, 0.1854], ["Si", 1.0, 0.5, 0.2284], ["Si", 0.1667, 0.8333, 0.2284], ["Si", 0.0, 0.0, 0.2284], ["Si", 0.1667, 0.3333, 0.2284], ["Si", 0.3333, 0.6667, 0.2284], ["Si", 0.3333, 0.1667, 0.2284], ["Si", 0.5, 0.5, 0.2284], ["Si", 0.6667, 0.8333, 0.2284], ["Si", 0.5, 1.0, 0.2284], ["Si", 0.6667, 0.3333, 0.2284], ["Si", 0.8333, 0.6667, 0.2284], ["Si", 0.8333, 0.1667, 0.2284], ["C", 0.1667, 0.6667, 0.2427], ["C", 0.3333, 0.0, 0.2427], ["C", 0.1667, 0.1667, 0.2427], ["C", 0.3333, 0.5, 0.2427], ["C", 0.5, 0.8333, 0.2427], ["C", 0.5, 0.3333, 0.2427], ["C", 0.6667, 0.6667, 0.2427], ["C", 0.8333, 0.0, 0.2427], ["C", 0.6667, 0.1667, 0.2427], ["C", 0.8333, 0.5, 0.2427], ["C", 0.0, 0.8333, 0.2427], ["C", 0.0, 0.3333, 0.2427], ["H", 0.1667, 0.6667, 0.2669], ["H", 0.3333, 0.0, 0.2669], ["H", 0.1667, 0.1667, 0.2669], ["H", 0.3333, 0.5, 0.2669], ["H", 0.5, 0.8333, 0.2669], ["H", 0.5, 0.3333, 0.2669], ["H", 0.6667, 0.6667, 0.2669], ["H", 0.8333, 0.0, 0.2669], ["H", 0.6667, 0.1667, 0.2669], ["H", 0.8333, 0.5, 0.2669], ["H", 0.0, 0.8333, 0.2669], ["H", 0.0, 0.3333, 0.2669], ["O", 0.8336, 0.1578, 0.6604], ["O", 0.3936, 0.2053, 0.8872], ["O", 0.4568, 0.2277, 0.7114], ["O", 0.9722, 0.5025, 0.659], ["O", 0.8597, 0.7257, 0.8339], ["O", 0.1519, 0.3065, 0.9635], ["Lu", 0.4903, 0.63, 0.6847], ["Lu", 0.0579, 0.2155, 0.8213], ["O", 0.7568, 0.3531, 0.7244], ["O", 0.0881, 0.7052, 0.7943], ["O", 0.1738, 0.9978, 0.7211], ["O", 0.8223, 0.6766, 0.9625], ["Al", 0.201, 0.1011, 0.8723], ["O", 0.6384, 0.7354, 0.7937], ["O", 0.3121, 0.6652, 0.9626], ["O", 0.1835, 0.4506, 0.8101], ["O", 0.4429, 0.7527, 0.8383], ["Lu", 0.0568, 0.434, 0.8863], ["O", 0.0645, 0.6266, 0.8578], ["Lu", 0.0022, 0.4977, 0.814], ["Lu", 0.8444, 0.9352, 0.8779], ["O", 0.2792, 0.7831, 0.7253], ["O", 0.4725, 0.4689, 0.6545], ["Al", 0.8368, 0.3638, 0.9445], ["Lu", 0.4855, 0.8577, 0.8801], ["Lu", 0.627, 0.9213, 0.8109], ["O", 0.5948, 0.0845, 0.9012], ["Lu", 0.5444, 0.5677, 0.7512], ["O", 0.6467, 0.8169, 0.6593], ["O", 0.3171, 0.8739, 0.9094], ["Al", 0.7912, 0.7128, 0.7968], ["O", 0.0005, 0.016, 0.9628], ["O", 0.9885, 0.6809, 0.713], ["O", 0.4793, 0.9239, 0.7772], ["O", 0.3365, 0.4094, 0.7262], ["O", 0.7793, 0.4173, 0.8377], ["O", 0.3499, 0.1767, 0.6587], ["O", 0.606, 0.5186, 0.7043], ["O", 0.4201, 0.3988, 0.7839], ["Lu", 0.9121, 0.0247, 0.7568], ["Lu", 0.0009, 0.8408, 0.9359], ["Al", 0.9022, 0.336, 0.7361], ["O", 0.0683, 0.4249, 0.715], ["O", 0.6745, 0.3388, 0.9609], ["Lu", 0.0855, 0.8775, 0.8198], ["O", 0.116, 0.2025, 0.7688], ["Al", 0.4409, 0.0522, 0.792], ["O", 0.0325, 0.028, 0.8471], ["O", 0.3817, 0.6362, 0.767], ["O", 0.8511, 0.158, 0.727], ["O", 0.4886, 0.513, 0.9639], ["Lu", 0.8006, 0.5144, 0.69], ["Lu", 0.3068, 0.4819, 0.9341], ["O", 0.8387, 0.6869, 0.6583], ["Lu", 0.1914, 0.434, 0.7591], ["Lu", 0.6451, 0.6614, 0.9315], ["O", 0.2598, 0.0112, 0.7862], ["Al", 0.5875, 0.2081, 0.7324], ["O", 0.2456, 0.6156, 0.9061], ["O", 0.6204, 0.8199, 0.9059], ["O", 0.0483, 0.6947, 0.9123], ["O", 0.5067, 0.008, 0.9627], ["O", 0.1095, 0.042, 0.9084], ["Lu", 0.1121, 0.8081, 0.7522], ["O", 0.1665, 0.3478, 0.6577], ["Al", 0.1714, 0.779, 0.8822], ["O", 0.967, 0.3917, 0.7718], ["Lu", 0.3096, 0.2083, 0.7517], ["O", 0.1676, 0.8235, 0.9632], ["Lu", 0.846, 0.5873, 0.871], ["O", 0.3308, 0.1603, 0.9622], ["O", 0.8752, 0.9555, 0.7089], ["O", 0.2058, 0.9322, 0.8609], ["Lu", 0.9896, 0.8679, 0.6881], ["O", 0.5512, 0.1253, 0.8243], ["Al", 0.4201, 0.3732, 0.8733], ["O", 0.6442, 0.3476, 0.6589], ["O", 0.5395, 0.4744, 0.8435], ["O", 0.9437, 0.8513, 0.7764], ["O", 0.9982, 0.5028, 0.9619], ["O", 0.1707, 0.8374, 0.661], ["Lu", 0.354, 0.0053, 0.691], ["O", 0.5062, 0.9947, 0.6597], ["Lu", 0.0164, 0.2022, 0.688], ["Lu", 0.1473, 0.6251, 0.6895], ["O", 0.0216, 0.033, 0.6572], ["O", 0.665, 0.8294, 0.964], ["O", 0.8844, 0.0795, 0.9134], ["O", 0.5223, 0.2109, 0.7686], ["O", 0.8292, 0.7444, 0.9004], ["Lu", 0.7191, 0.2068, 0.8615], ["O", 0.6997, 0.9941, 0.8559], ["O", 0.3281, 0.66, 0.6597], ["O", 0.8463, 0.3825, 0.9041], ["O", 0.1379, 0.3174, 0.9082], ["O", 0.8323, 0.2037, 0.9627], ["Lu", 0.6856, 0.0066, 0.9365], ["O", 0.95, 0.3015, 0.8481], ["O", 0.2519, 0.2787, 0.8529], ["O", 0.5382, 0.0347, 0.7201], ["O", 0.7183, 0.5466, 0.7779], ["Al", 0.0588, 0.1583, 0.9319], ["Lu", 0.4128, 0.562, 0.8172], ["Lu", 0.597, 0.3723, 0.8083], ["O", 0.8452, 0.0641, 0.7983], ["Al", 0.4876, 0.3425, 0.6791], ["O", 0.47, 0.498, 0.9031], ["Lu", 0.4245, 0.1017, 0.9265], ["Al", 0.4309, 0.8018, 0.7466], ["O", 0.5532, 0.779, 0.722], ["Lu", 0.6821, 0.9875, 0.694], ["Al", 0.209, 0.7149, 0.9365]]}, "structure_after_r2scan": {"lattice_angstrom": [[9.228, 5.328, 0.0], [-9.228, 5.328, 0.0], [0.0, 0.0, 44.103]], "sites_fractional": [["Si", 0.9934, 0.4969, 0.6219], ["Si", 0.169, 0.8327, 0.6228], ["Si", 0.0058, 0.0063, 0.6207], ["Si", 0.1685, 0.3373, 0.621], ["Si", 0.3344, 0.6651, 0.6217], ["Si", 0.3345, 0.1659, 0.6214], ["Si", 0.4948, 0.4916, 0.618], ["Si", 0.6658, 0.8308, 0.621], ["Si", 0.5034, 0.9982, 0.6225], ["Si", 0.6629, 0.3332, 0.6213], ["Si", 0.8336, 0.6691, 0.6214], ["Si", 0.8353, 0.1651, 0.6229], ["C", 0.1654, 0.6644, 0.6086], ["C", 0.3348, 0.9983, 0.6082], ["C", 0.1707, 0.1706, 0.6067], ["C", 0.3333, 0.5014, 0.6059], ["C", 0.5, 0.8321, 0.6072], ["C", 0.4986, 0.3286, 0.6054], ["C", 0.6649, 0.6639, 0.6071], ["C", 0.8338, 0.9987, 0.6076], ["C", 0.6687, 0.1675, 0.6087], ["C", 0.8304, 0.5002, 0.6073], ["C", 0.003, 0.8355, 0.608], ["C", 0.9981, 0.3327, 0.6076], ["Si", 0.1665, 0.6662, 0.5649], ["Si", 0.3334, 0.9995, 0.5648], ["Si", 0.1678, 0.1676, 0.5642], ["Si", 0.3329, 0.5004, 0.5638], ["Si", 0.4997, 0.8329, 0.5644], ["Si", 0.4996, 0.3319, 0.5635], ["Si", 0.6665, 0.6663, 0.5642], ["Si", 0.8332, 0.9999, 0.5646], ["Si", 0.6673, 0.1669, 0.565], ["Si", 0.8325, 0.4998, 0.5644], ["Si", 0.0009, 0.8338, 0.5647], ["Si", 0.9991, 0.3329, 0.5647], ["C", 0.1667, 0.5, 0.5501], ["C", 0.3333, 0.8333, 0.5501], ["C", 0.1667, 1.0, 0.5501], ["C", 0.3333, 0.3333, 0.5501], ["C", 0.5, 0.6667, 0.5501], ["C", 0.5, 0.1667, 0.5501], ["C", 0.6667, 0.5, 0.5501], ["C", 0.8333, 0.8333, 0.5501], ["C", 0.6667, 1.0, 0.5501], ["C", 0.8333, 0.3333, 0.5501], ["C", 0.0, 0.6667, 0.5501], ["C", 0.0, 0.1667, 0.5501], ["Si", 0.1667, 0.5, 0.5072], ["Si", 0.3333, 0.8333, 0.5072], ["Si", 0.1667, 1.0, 0.5072], ["Si", 0.3333, 0.3333, 0.5072], ["Si", 0.5, 0.6667, 0.5072], ["Si", 0.5, 0.1667, 0.5072], ["Si", 0.6667, 0.5, 0.5072], ["Si", 0.8333, 0.8333, 0.5072], ["Si", 0.6667, 1.0, 0.5072], ["Si", 0.8333, 0.3333, 0.5072], ["Si", 0.0, 0.6667, 0.5072], ["Si", 0.0, 0.1667, 0.5072], ["C", 0.1667, 0.6667, 0.4929], ["C", 0.3333, 0.0, 0.4929], ["C", 0.1667, 0.1667, 0.4929], ["C", 0.3333, 0.5, 0.4929], ["C", 0.5, 0.8333, 0.4929], ["C", 0.5, 0.3333, 0.4929], ["C", 0.6667, 0.6667, 0.4929], ["C", 0.8333, 0.0, 0.4929], ["C", 0.6667, 0.1667, 0.4929], ["C", 0.8333, 0.5, 0.4929], ["C", 0.0, 0.8333, 0.4929], ["C", 0.0, 0.3333, 0.4929], ["Si", 0.1667, 0.6667, 0.4501], ["Si", 0.3333, 0.0, 0.4501], ["Si", 0.1667, 0.1667, 0.4501], ["Si", 0.3333, 0.5, 0.4501], ["Si", 0.5, 0.8333, 0.4501], ["Si", 0.5, 0.3333, 0.4501], ["Si", 0.6667, 0.6667, 0.4501], ["Si", 0.8333, 0.0, 0.4501], ["Si", 0.6667, 0.1667, 0.4501], ["Si", 0.8333, 0.5, 0.4501], ["Si", 0.0, 0.8333, 0.4501], ["Si", 0.0, 0.3333, 0.4501], ["C", 1.0, 0.5, 0.436], ["C", 0.1667, 0.8333, 0.436], ["C", 0.0, 0.0, 0.436], ["C", 0.1667, 0.3333, 0.436], ["C", 0.3333, 0.6667, 0.436], ["C", 0.3333, 0.1667, 0.436], ["C", 0.5, 0.5, 0.436], ["C", 0.6667, 0.8333, 0.436], ["C", 0.5, 1.0, 0.436], ["C", 0.6667, 0.3333, 0.436], ["C", 0.8333, 0.6667, 0.436], ["C", 0.8333, 0.1667, 0.436], ["Si", 1.0, 0.5, 0.393], ["Si", 0.1667, 0.8333, 0.393], ["Si", 0.0, 0.0, 0.393], ["Si", 0.1667, 0.3333, 0.393], ["Si", 0.3333, 0.6667, 0.393], ["Si", 0.3333, 0.1667, 0.393], ["Si", 0.5, 0.5, 0.393], ["Si", 0.6667, 0.8333, 0.393], ["Si", 0.5, 1.0, 0.393], ["Si", 0.6667, 0.3333, 0.393], ["Si", 0.8333, 0.6667, 0.393], ["Si", 0.8333, 0.1667, 0.393], ["C", 0.1667, 0.6667, 0.3787], ["C", 0.3333, 0.0, 0.3787], ["C", 0.1667, 0.1667, 0.3787], ["C", 0.3333, 0.5, 0.3787], ["C", 0.5, 0.8333, 0.3787], ["C", 0.5, 0.3333, 0.3787], ["C", 0.6667, 0.6667, 0.3787], ["C", 0.8333, 0.0, 0.3787], ["C", 0.6667, 0.1667, 0.3787], ["C", 0.8333, 0.5, 0.3787], ["C", 0.0, 0.8333, 0.3787], ["C", 0.0, 0.3333, 0.3787], ["H", 0.1667, 0.6667, 0.3544], ["H", 0.3333, 0.0, 0.3544], ["H", 0.1667, 0.1667, 0.3544], ["H", 0.3333, 0.5, 0.3544], ["H", 0.5, 0.8333, 0.3544], ["H", 0.5, 0.3333, 0.3544], ["H", 0.6667, 0.6667, 0.3544], ["H", 0.8333, 0.0, 0.3544], ["H", 0.6667, 0.1667, 0.3544], ["H", 0.8333, 0.5, 0.3544], ["H", 0.0, 0.8333, 0.3544], ["H", 0.0, 0.3333, 0.3544], ["Si", 0.0024, 0.5026, 0.0], ["Si", 0.1693, 0.8327, 0.0005], ["Si", 0.0011, 0.0035, 0.0], ["Si", 0.1627, 0.3257, 0.0004], ["Si", 0.3307, 0.6651, 0.0002], ["Si", 0.3333, 0.1649, 0.9983], ["Si", 0.4977, 0.4999, 0.0006], ["Si", 0.6659, 0.8308, 0.0009], ["Si", 0.5013, 0.0006, 0.9998], ["Si", 0.6661, 0.3347, 0.9988], ["Si", 0.8304, 0.6662, 0.9999], ["Si", 0.8336, 0.1742, 0.0005], ["C", 0.1664, 0.6666, 0.0147], ["C", 0.3342, 0.9995, 0.0139], ["C", 0.1678, 0.1646, 0.0147], ["C", 0.3293, 0.4974, 0.0139], ["C", 0.4988, 0.8319, 0.0139], ["C", 0.4996, 0.333, 0.0132], ["C", 0.6658, 0.6655, 0.0151], ["C", 0.833, 0.0035, 0.0133], ["C", 0.6657, 0.1685, 0.0143], ["C", 0.8339, 0.5007, 0.0136], ["C", 0.0003, 0.8341, 0.0132], ["C", 0.0012, 0.3355, 0.0144], ["Si", 0.1664, 0.6664, 0.0573], ["Si", 0.3335, 0.0001, 0.0568], ["Si", 0.1672, 0.1662, 0.0571], ["Si", 0.3323, 0.4993, 0.0569], ["Si", 0.4994, 0.8329, 0.0569], ["Si", 0.5, 0.3329, 0.0565], ["Si", 0.6664, 0.6661, 0.0573], ["Si", 0.8333, 0.001, 0.0568], ["Si", 0.6662, 0.167, 0.057], ["Si", 0.8332, 0.4999, 0.0567], ["Si", 0.0002, 0.8336, 0.0567], ["Si", 0.0002, 0.3338, 0.0572], ["C", 0.1667, 0.5, 0.0712], ["C", 0.3333, 0.8333, 0.0712], ["C", 0.1667, 1.0, 0.0712], ["C", 0.3333, 0.3333, 0.0712], ["C", 0.5, 0.6667, 0.0712], ["C", 0.5, 0.1667, 0.0712], ["C", 0.6667, 0.5, 0.0712], ["C", 0.8333, 0.8333, 0.0712], ["C", 0.6667, 1.0, 0.0712], ["C", 0.8333, 0.3333, 0.0712], ["C", 0.0, 0.6667, 0.0712], ["C", 0.0, 0.1667, 0.0712], ["Si", 0.1667, 0.5, 0.1142], ["Si", 0.3333, 0.8333, 0.1142], ["Si", 0.1667, 1.0, 0.1142], ["Si", 0.3333, 0.3333, 0.1142], ["Si", 0.5, 0.6667, 0.1142], ["Si", 0.5, 0.1667, 0.1142], ["Si", 0.6667, 0.5, 0.1142], ["Si", 0.8333, 0.8333, 0.1142], ["Si", 0.6667, 1.0, 0.1142], ["Si", 0.8333, 0.3333, 0.1142], ["Si", 0.0, 0.6667, 0.1142], ["Si", 0.0, 0.1667, 0.1142], ["C", 0.1667, 0.6667, 0.1285], ["C", 0.3333, 0.0, 0.1285], ["C", 0.1667, 0.1667, 0.1285], ["C", 0.3333, 0.5, 0.1285], ["C", 0.5, 0.8333, 0.1285], ["C", 0.5, 0.3333, 0.1285], ["C", 0.6667, 0.6667, 0.1285], ["C", 0.8333, 0.0, 0.1285], ["C", 0.6667, 0.1667, 0.1285], ["C", 0.8333, 0.5, 0.1285], ["C", 0.0, 0.8333, 0.1285], ["C", 0.0, 0.3333, 0.1285], ["Si", 0.1667, 0.6667, 0.1713], ["Si", 0.3333, 0.0, 0.1713], ["Si", 0.1667, 0.1667, 0.1713], ["Si", 0.3333, 0.5, 0.1713], ["Si", 0.5, 0.8333, 0.1713], ["Si", 0.5, 0.3333, 0.1713], ["Si", 0.6667, 0.6667, 0.1713], ["Si", 0.8333, 0.0, 0.1713], ["Si", 0.6667, 0.1667, 0.1713], ["Si", 0.8333, 0.5, 0.1713], ["Si", 0.0, 0.8333, 0.1713], ["Si", 0.0, 0.3333, 0.1713], ["C", 1.0, 0.5, 0.1854], ["C", 0.1667, 0.8333, 0.1854], ["C", 0.0, 0.0, 0.1854], ["C", 0.1667, 0.3333, 0.1854], ["C", 0.3333, 0.6667, 0.1854], ["C", 0.3333, 0.1667, 0.1854], ["C", 0.5, 0.5, 0.1854], ["C", 0.6667, 0.8333, 0.1854], ["C", 0.5, 1.0, 0.1854], ["C", 0.6667, 0.3333, 0.1854], ["C", 0.8333, 0.6667, 0.1854], ["C", 0.8333, 0.1667, 0.1854], ["Si", 1.0, 0.5, 0.2284], ["Si", 0.1667, 0.8333, 0.2284], ["Si", 0.0, 0.0, 0.2284], ["Si", 0.1667, 0.3333, 0.2284], ["Si", 0.3333, 0.6667, 0.2284], ["Si", 0.3333, 0.1667, 0.2284], ["Si", 0.5, 0.5, 0.2284], ["Si", 0.6667, 0.8333, 0.2284], ["Si", 0.5, 1.0, 0.2284], ["Si", 0.6667, 0.3333, 0.2284], ["Si", 0.8333, 0.6667, 0.2284], ["Si", 0.8333, 0.1667, 0.2284], ["C", 0.1667, 0.6667, 0.2427], ["C", 0.3333, 0.0, 0.2427], ["C", 0.1667, 0.1667, 0.2427], ["C", 0.3333, 0.5, 0.2427], ["C", 0.5, 0.8333, 0.2427], ["C", 0.5, 0.3333, 0.2427], ["C", 0.6667, 0.6667, 0.2427], ["C", 0.8333, 0.0, 0.2427], ["C", 0.6667, 0.1667, 0.2427], ["C", 0.8333, 0.5, 0.2427], ["C", 0.0, 0.8333, 0.2427], ["C", 0.0, 0.3333, 0.2427], ["H", 0.1667, 0.6667, 0.2669], ["H", 0.3333, 0.0, 0.2669], ["H", 0.1667, 0.1667, 0.2669], ["H", 0.3333, 0.5, 0.2669], ["H", 0.5, 0.8333, 0.2669], ["H", 0.5, 0.3333, 0.2669], ["H", 0.6667, 0.6667, 0.2669], ["H", 0.8333, 0.0, 0.2669], ["H", 0.6667, 0.1667, 0.2669], ["H", 0.8333, 0.5, 0.2669], ["H", 0.0, 0.8333, 0.2669], ["H", 0.0, 0.3333, 0.2669], ["O", 0.843, 0.1551, 0.6605], ["O", 0.3955, 0.1908, 0.8876], ["O", 0.4636, 0.2201, 0.7111], ["O", 0.9752, 0.4979, 0.659], ["O", 0.8659, 0.7075, 0.8331], ["O", 0.1509, 0.3018, 0.9634], ["Lu", 0.5094, 0.6362, 0.6833], ["Lu", 0.0584, 0.1961, 0.8207], ["O", 0.7645, 0.3434, 0.7237], ["O", 0.0926, 0.6878, 0.7936], ["O", 0.177, 0.9873, 0.7211], ["O", 0.8245, 0.672, 0.9627], ["Al", 0.2055, 0.087, 0.8719], ["O", 0.6392, 0.7121, 0.7935], ["O", 0.3119, 0.6558, 0.9628], ["O", 0.1857, 0.4328, 0.8105], ["O", 0.4481, 0.7299, 0.839], ["Lu", 0.0556, 0.4087, 0.8862], ["O", 0.0689, 0.6097, 0.858], ["Lu", 0.0059, 0.4813, 0.814], ["Lu", 0.8484, 0.9249, 0.8781], ["O", 0.2854, 0.7741, 0.725], ["O", 0.4737, 0.4634, 0.6547], ["Al", 0.8412, 0.3599, 0.9449], ["Lu", 0.4873, 0.8418, 0.8801], ["Lu", 0.6279, 0.8968, 0.8106], ["O", 0.5932, 0.0704, 0.9009], ["Lu", 0.545, 0.5478, 0.7511], ["O", 0.6565, 0.82, 0.6584], ["O", 0.3175, 0.8541, 0.9098], ["Al", 0.795, 0.6932, 0.7961], ["O", 0.0046, 0.0096, 0.9626], ["O", 0.9939, 0.6717, 0.7122], ["O", 0.4847, 0.907, 0.7771], ["O", 0.3298, 0.3799, 0.7266], ["O", 0.7836, 0.4016, 0.8377], ["O", 0.3511, 0.1715, 0.659], ["O", 0.6086, 0.5104, 0.7042], ["O", 0.4228, 0.3807, 0.7841], ["Lu", 0.9167, 0.0078, 0.7565], ["Lu", 0.0028, 0.8314, 0.936], ["Al", 0.9094, 0.3262, 0.7357], ["O", 0.077, 0.4206, 0.7155], ["O", 0.6819, 0.3399, 0.9613], ["Lu", 0.0906, 0.8598, 0.8196], ["O", 0.1189, 0.1828, 0.77], ["Al", 0.446, 0.0363, 0.7913], ["O", 0.0369, 0.0122, 0.8471], ["O", 0.383, 0.6173, 0.7661], ["O", 0.8652, 0.1505, 0.726], ["O", 0.4919, 0.5082, 0.964], ["Lu", 0.8045, 0.5058, 0.6897], ["Lu", 0.3104, 0.4722, 0.9343], ["O", 0.8384, 0.6799, 0.6585], ["Lu", 0.1928, 0.4146, 0.7593], ["Lu", 0.6491, 0.6537, 0.9317], ["O", 0.2641, 0.9923, 0.7857], ["Al", 0.5942, 0.2009, 0.732], ["O", 0.2368, 0.5942, 0.9068], ["O", 0.6263, 0.8126, 0.9062], ["O", 0.0468, 0.6832, 0.9121], ["O", 0.5124, 0.0054, 0.9627], ["O", 0.1134, 0.0287, 0.9082], ["Lu", 0.116, 0.7946, 0.7519], ["O", 0.1689, 0.3486, 0.6574], ["Al", 0.1734, 0.7618, 0.8824], ["O", 0.9683, 0.372, 0.7721], ["Lu", 0.3107, 0.1897, 0.7515], ["O", 0.1706, 0.8184, 0.9628], ["Lu", 0.8509, 0.5729, 0.8712], ["O", 0.3328, 0.1562, 0.9618], ["O", 0.8697, 0.9325, 0.7094], ["O", 0.21, 0.9158, 0.8609], ["Lu", 0.994, 0.8594, 0.688], ["O", 0.5515, 0.1128, 0.824], ["Al", 0.4233, 0.3592, 0.8739], ["O", 0.6461, 0.343, 0.6588], ["O", 0.5451, 0.4569, 0.8441], ["O", 0.9462, 0.833, 0.7758], ["O", 0.0039, 0.5034, 0.9618], ["O", 0.1753, 0.833, 0.6609], ["Lu", 0.3601, 0.998, 0.6907], ["O", 0.5121, 0.9927, 0.6594], ["Lu", 0.0305, 0.1994, 0.6877], ["Lu", 0.1539, 0.6173, 0.689], ["O", 0.0254, 0.0274, 0.6575], ["O", 0.6677, 0.8254, 0.964], ["O", 0.8911, 0.0739, 0.9131], ["O", 0.5262, 0.1958, 0.7682], ["O", 0.8311, 0.7327, 0.8999], ["Lu", 0.7176, 0.189, 0.8608], ["O", 0.6996, 0.9775, 0.8554], ["O", 0.3374, 0.6583, 0.6596], ["O", 0.8501, 0.3692, 0.9045], ["O", 0.1518, 0.3028, 0.9074], ["O", 0.8355, 0.2001, 0.9627], ["Lu", 0.6903, 0.0024, 0.9365], ["O", 0.9486, 0.2787, 0.8479], ["O", 0.2578, 0.2648, 0.8521], ["O", 0.5464, 0.029, 0.7195], ["O", 0.7202, 0.5269, 0.7772], ["Al", 0.0659, 0.1483, 0.9318], ["Lu", 0.4146, 0.5375, 0.8179], ["Lu", 0.6, 0.354, 0.8083], ["O", 0.8449, 0.04, 0.7979], ["Al", 0.4889, 0.3363, 0.6793], ["O", 0.4746, 0.4877, 0.9032], ["Lu", 0.4164, 0.0799, 0.9268], ["Al", 0.4324, 0.7837, 0.7466], ["O", 0.5589, 0.7709, 0.7221], ["Lu", 0.692, 0.9853, 0.6941], ["Al", 0.199, 0.6939, 0.9374]]}, "definitions": "The barrier for holes is the channel's valence edge less the insulator's, and that for electrons is the insulator's conduction edge less the channel's. By our own rule, the glass's valence edge passes over one filled level for every 20 anions, which in oxides usually puts it 0.2 to 0.7 eV under the highest, and with nitrogen can put it further. Its conduction edge passes over up to as many empty levels that are spread over fewer than ten atoms.", "run_times": ["r²SCAN and HSE06 on the channel's crystal (8 atoms): 8 s on 16 vCPUs (Intel Xeon).", "melt, quench and vibrations of the glass with PET-MAD, 6 runs (100 atoms): 756 to 827 s each on 4 vCPUs (Intel Xeon).", "r²SCAN relaxation of the glass in the DFT code, 6 runs (100 atoms): 204 to 992 s each on 16 vCPUs (AMD EPYC, Intel Xeon).", "levels of the glass in the DFT code, once with HSE06 and twice with dielectric-dependent PBE0, 6 runs (100 atoms): 397 to 577 s each on 16 vCPUs (AMD EPYC).", "melt and quench of the insulator on the channel with PET-MAD, 10 runs (280 atoms): 597 to 1,494 s each on 16 vCPUs (AMD EPYC, Intel Xeon).", "r²SCAN relaxation of the stack in the DFT code, 10 runs (376 atoms): 216 to 457 s each on 16 vCPUs (AMD EPYC, Intel Xeon)."]}